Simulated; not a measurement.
{"material": "amorphous SiO₂/largely crystalline HfO₂ with an oxide layer of 50% La and 50% Lu, at 10.9×10¹⁴ cations/cm²", "family": "thinner and thicker dipole layers between amorphous silica and largely crystalline hafnia", "design": {"dopant": "La", "codopant": "Lu", "share": 50, "cations": 12}, "added_cations_1e14_per_cm2": {"La": 5.44, "Lu": 5.44}, "method": "Learned potentials made this structure. NEP89 quenched the two films, and PET-MAD relaxed them, and then, with every mass set to 25 u, melted the middle of the stack at 5000 K, held it at 3200 K for 4.5 ps, cooled it to 1400 K in 9 ps and then to 100 K, and relaxed it. r²SCAN at 500 eV (PAW, Γ point, dipole correction) then relaxed it for up to 12 steps, towards 0.12 eV/Å. Atoms tagged 0 stayed where the potentials put them, and those tagged 2 moved as one body. The undoped stacks' and crystalline oxides' values were calculated beforehand in the DFT code, with the same PAW files. A threshold shift is the vacuum step of a blank, which is the same stack with a layer of HfO₂, less this stack's. The blank's layer has as many cations as this one. What HSE06 adds to the blank is taken from a blank with eight. No cell was tested for whether bonds still join the silica to the hafnia.", "check_against_measurements": "At this dose the method failed its check. With La, Al and Y, mean shifts from the blank were 0.37 V off, where predicting no shift gives 0.29, though the three came out in the measured order. From the stack with no layer, which wasn't the check's zero, they were 0.20 V off. The measured values were interpolated or scaled from other doses, and the other elements and quantities are unchecked at this one. Measured with La alone, in other stacks: −55 mV for each 10¹⁴/cm² (Suarez-Segovia et al., IEEE Electron Device Letters), and −0.35 V from a cap of unknown dose (Sato et al., VLSI Symposium 2008). No measured shift was compared for Lu.", "limits": "There is no silicon channel, gate metal or fixed charge, and the layer was put at the interface by hand. The potentials have no explicit long-range electrostatics. PET-MAD's energies favour large dipoles more than r²SCAN's do, so it probably exaggerates differences between layers. The slab's free faces can set its gap. The melt's height is fixed by an assumed volume for each oxide, which the added thickness mostly repeats.", "note": "This is one small glass. Its step scatters from glass to glass by 0.6 to 1.2 V, depending on the layer, so only the mean of many is a prediction. A state's shares are as the DFT code divides it among the atoms, and another division would give other shares.", "zero_of_the_shifts": "The blank only adds HfO₂ to HfO₂, which should shift nothing, yet its vacuum step lies 0.41 ± 0.05 V from that of the stack with no layer, for an unknown cause. So the zero of these shifts is unsure by about that much, and those from the blank were mostly more negative than the measured ones.", "threshold_shift_of_all_cells_V": {"mean": -0.626, "standard_error": 0.07, "cells": 127, "mean_from_the_stack_with_no_layer": -0.213}, "r2SCAN": {"vacuum_step_hafnia_less_silica_eV": -2.365, "slab_gap_eV": 3.21, "highest_filled_state_shares": {"O": 0.86, "Si": 0.0, "Hf": 0.02, "La": 0.01, "Lu": 0.1}, "lowest_empty_state_shares": {"O": 0.41, "Si": 0.0, "Hf": 0.58, "La": 0.0, "Lu": 0.0}, "threshold_shift_V": 0.42, "largest_force_left_eV_per_angstrom": 0.082, "dopants": {"La": {"effective_coordination_number": 5.5, "oxygen_bond_angstrom": 2.433, "share_of_its_oxygens_on_Si": 0.38, "share_of_its_oxygens_on_Hf": 0.46}, "Lu": {"effective_coordination_number": 4.95, "oxygen_bond_angstrom": 2.192, "share_of_its_oxygens_on_Si": 0.44, "share_of_its_oxygens_on_Hf": 0.44}}, "Si_O_Si_bridges": 40, "oxygens_on_one_Si": 16, "O_O_bonds": 0}, "structure_from_the_learned_potentials": {"cell_angstrom": [10.5, 10.5, 31.0], "elements": "O O O O O Si Si O O O O O O O Si O O Si O O O Si Si Si Si O O Si O O O Si O Si O O O O O O O Si O O O Si O Si O O Si Si O O Si O Si O O Si Si O O O Si O Si O O Si O Si Hf Hf Hf Hf Hf O O O O Hf O O Hf O Hf Hf Hf O O O O Hf O Hf O O O O O O O O O O O O O O O Hf Hf O Hf O Hf O O O Hf O Hf O O O O Hf O Hf O Hf Hf Hf O O O O O O O O O Hf La La Lu O O O Lu O Lu Lu O O O O O O Lu O La Lu O O La O O O La La O O", "tags": "111011110011111000011110100010110000011011011000010000010010110001100001212121212122212122111222111222212211211212212212111122111111212212212211111111111111111111111111111111", "positions_angstrom": [[0.475, 7.907, 12.512], [2.528, 7.75, 10.77], [2.318, 4.679, 10.15], [6.349, 4.383, 5.926], [6.861, 8.94, 9.442], [2.145, 7.846, 12.404], [3.77, 2.68, 15.868], [7.51, 6.037, 14.606], [3.03, 7.819, 6.278], [0.044, 4.913, 8.656], [10.138, 0.419, 10.032], [7.016, 3.577, 14.222], [7.78, 1.049, 11.207], [8.698, 6.656, 11.529], [3.346, 0.896, 10.843], [4.617, 9.996, 6.446], [5.6, 1.878, 5.932], [1.66, 4.864, 8.712], [2.139, 3.711, 7.68], [6.981, 2.909, 17.301], [8.538, 9.034, 12.53], [7.74, 4.865, 13.522], [2.458, 8.895, 9.581], [7.954, 4.515, 6.19], [7.112, 6.479, 11.212], [3.749, 8.804, 8.627], [10.024, 2.492, 7.612], [2.183, 3.877, 6.059], [5.611, 3.01, 10.428], [4.959, 3.397, 8.005], [2.587, 9.071, 13.414], [10.29, 3.139, 13.318], [3.728, 3.622, 5.629], [8.817, 10.15, 6.326], [9.662, 0.844, 5.594], [1.021, 2.878, 5.464], [1.15, 9.013, 8.624], [6.888, 5.051, 12.067], [6.62, 6.374, 9.62], [2.187, 6.271, 8.117], [1.34, 3.69, 13.228], [2.751, 2.941, 13.016], [5.723, 0.973, 8.404], [9.747, 8.407, 10.158], [2.357, 10.188, 10.515], [6.803, 7.678, 8.477], [1.872, 5.429, 5.651], [10.202, 9.527, 9.108], [5.679, 7.827, 7.308], [2.571, 1.724, 11.992], [5.149, 3.364, 6.377], [10.038, 2.383, 5.984], [9.385, 9.998, 7.827], [8.171, 4.303, 7.805], [5.798, 0.552, 6.822], [3.512, 1.767, 9.499], [9.48, 3.697, 8.553], [8.848, 3.365, 5.444], [9.278, 4.406, 13.205], [4.233, 8.568, 7.113], [9.517, 8.057, 11.723], [9.134, 2.969, 9.948], [7.244, 10.468, 6.443], [8.555, 5.945, 5.673], [9.135, 7.288, 6.393], [9.729, 1.909, 20.658], [5.022, 2.269, 9.142], [8.223, 7.359, 7.752], [0.26, 7.228, 6.57], [1.817, 6.752, 6.606], [8.934, 8.699, 5.591], [9.26, 1.56, 10.794], [0.896, 1.287, 25.12], [5.849, 4.261, 21.647], [3.491, 3.038, 24.035], [2.346, 8.31, 21.426], [8.739, 6.537, 24.012], [6.017, 6.253, 21.389], [2.374, 4.786, 23.74], [8.979, 6.708, 21.877], [7.619, 4.788, 23.727], [4.411, 1.148, 20.943], [4.862, 3.042, 25.509], [7.304, 10.032, 25.545], [6.156, 1.286, 25.131], [6.108, 10.365, 21.269], [3.492, 6.539, 24.032], [6.263, 1.206, 17.821], [8.737, 10.037, 24.011], [2.048, 3.035, 25.556], [0.91, 9.767, 21.672], [0.909, 7.588, 20.317], [9.176, 5.801, 19.12], [6.156, 4.787, 25.129], [10.106, 3.037, 25.487], [0.9, 4.785, 25.122], [2.949, 6.445, 22.005], [9.637, 9.751, 15.551], [7.79, 0.791, 19.094], [4.901, 1.294, 23.55], [4.901, 8.288, 23.548], [7.305, 6.537, 25.543], [2.047, 6.538, 25.549], [2.397, 1.249, 20.251], [7.62, 8.287, 23.724], [10.148, 1.291, 23.53], [8.446, 7.899, 16.943], [5.99, 2.411, 20.561], [10.149, 8.291, 23.532], [6.308, 5.941, 17.858], [7.1, 10.369, 16.691], [6.158, 8.285, 25.127], [9.755, 8.449, 21.238], [7.304, 3.038, 25.545], [0.9, 8.288, 25.12], [3.932, 8.055, 20.195], [3.489, 10.04, 24.032], [4.86, 10.04, 25.504], [2.425, 2.635, 16.835], [2.046, 10.038, 25.553], [7.884, 7.158, 18.599], [4.563, 0.703, 18.965], [7.766, 1.265, 21.0], [1.426, 7.22, 15.849], [10.107, 6.538, 25.486], [4.86, 6.539, 25.508], [8.69, 10.088, 21.906], [5.567, 8.441, 21.357], [10.481, 4.351, 17.173], [0.387, 2.625, 16.589], [3.955, 3.069, 21.949], [2.62, 4.566, 21.256], [8.737, 3.038, 24.012], [0.834, 1.34, 21.561], [2.373, 1.29, 23.737], [10.148, 4.786, 23.534], [4.39, 4.729, 20.127], [2.375, 8.291, 23.739], [4.899, 4.792, 23.549], [3.68, 9.879, 21.93], [10.104, 10.043, 25.486], [7.62, 1.287, 23.734], [6.094, 7.536, 11.883], [4.792, 6.431, 19.102], [6.118, 2.203, 12.507], [4.126, 5.49, 11.085], [6.611, 9.643, 11.407], [10.009, 2.044, 12.168], [1.248, 3.256, 21.955], [4.015, 3.86, 12.681], [2.598, 0.734, 17.972], [4.993, 8.305, 15.296], [0.992, 9.08, 15.048], [9.043, 10.057, 17.6], [4.779, 0.385, 11.368], [9.054, 8.712, 19.397], [6.074, 10.464, 13.637], [4.629, 1.394, 16.355], [3.362, 6.428, 17.805], [3.242, 2.15, 14.399], [6.584, 4.531, 16.184], [7.842, 3.279, 21.866], [9.75, 4.56, 20.938], [4.205, 10.12, 14.696], [4.465, 4.127, 15.847], [2.474, 10.076, 16.183], [3.551, 6.592, 15.378], [1.392, 4.857, 19.817], [10.211, 2.422, 14.767], [2.895, 6.525, 12.934], [7.466, 8.748, 14.856], [0.843, 6.29, 18.009], [6.291, 8.017, 19.53], [0.318, 1.015, 17.756]]}, "structure_after_r2SCAN": {"cell_angstrom": [10.5, 10.5, 31.0], "elements": "O O O O O Si Si O O O O O O O Si O O Si O O O Si Si Si Si O O Si O O O Si O Si O O O O O O O Si O O O Si O Si O O Si Si O O Si O Si O O Si Si O O O Si O Si O O Si O Si Hf Hf Hf Hf Hf O O O O Hf O O Hf O Hf Hf Hf O O O O Hf O Hf O O O O O O O O O O O O O O O Hf Hf O Hf O Hf O O O Hf O Hf O O O O Hf O Hf O Hf Hf Hf O O O O O O O O O Hf La La Lu O O O Lu O Lu Lu O O O O O O Lu O La Lu O O La O O O La La O O", "tags": "111011110011111000011110100010110000011011011000010000010010110001100001212121212122212122111222111222212211211212212212111122111111212212212211111111111111111111111111111111", "positions_angstrom": [[0.474, 7.756, 12.445], [2.528, 7.641, 10.673], [2.309, 4.629, 10.143], [6.349, 4.383, 5.926], [6.865, 8.939, 9.427], [2.144, 7.679, 12.283], [3.674, 2.386, 15.752], [7.425, 5.841, 14.546], [3.03, 7.819, 6.278], [0.044, 4.913, 8.656], [10.108, 0.394, 10.033], [7.064, 3.38, 14.097], [7.752, 1.031, 11.218], [8.734, 6.542, 11.438], [3.296, 0.844, 10.737], [4.617, 9.996, 6.446], [5.6, 1.878, 5.932], [1.66, 4.864, 8.712], [2.139, 3.711, 7.68], [6.881, 2.572, 17.214], [8.557, 8.926, 12.458], [7.733, 4.719, 13.437], [2.448, 8.848, 9.561], [7.954, 4.515, 6.19], [7.141, 6.399, 11.168], [3.749, 8.804, 8.627], [10.024, 2.492, 7.612], [2.183, 3.877, 6.059], [5.397, 2.978, 10.447], [4.959, 3.397, 8.005], [2.586, 8.907, 13.27], [10.267, 3.045, 13.281], [3.728, 3.622, 5.629], [8.817, 10.15, 6.326], [9.662, 0.844, 5.594], [1.021, 2.878, 5.464], [1.15, 9.013, 8.624], [6.902, 4.953, 11.988], [6.603, 6.354, 9.59], [2.187, 6.271, 8.117], [1.33, 3.575, 13.325], [2.732, 2.858, 12.971], [5.723, 0.973, 8.404], [9.764, 8.352, 10.103], [2.317, 10.1, 10.551], [6.803, 7.678, 8.477], [1.872, 5.429, 5.651], [10.202, 9.527, 9.108], [5.679, 7.827, 7.308], [2.546, 1.786, 11.81], [5.149, 3.364, 6.377], [10.038, 2.383, 5.984], [9.385, 9.998, 7.827], [8.171, 4.303, 7.805], [5.798, 0.552, 6.822], [3.432, 1.645, 9.342], [9.48, 3.697, 8.553], [8.848, 3.365, 5.444], [9.299, 4.346, 13.168], [4.233, 8.568, 7.113], [9.527, 7.953, 11.642], [9.091, 2.951, 9.928], [7.244, 10.468, 6.443], [8.555, 5.945, 5.673], [9.135, 7.288, 6.393], [9.559, 1.483, 20.468], [4.937, 2.227, 9.101], [8.223, 7.359, 7.752], [0.26, 7.228, 6.57], [1.817, 6.752, 6.606], [8.934, 8.699, 5.591], [9.226, 1.542, 10.766], [0.702, 0.857, 24.879], [5.658, 3.833, 21.395], [3.296, 2.608, 23.794], [2.188, 7.894, 21.189], [8.545, 6.107, 23.771], [5.815, 5.816, 21.127], [2.18, 4.356, 23.498], [8.815, 6.28, 21.648], [7.425, 4.358, 23.486], [4.239, 0.736, 20.726], [4.667, 2.612, 25.267], [7.109, 9.602, 25.304], [5.961, 0.856, 24.89], [5.942, 9.977, 21.099], [3.297, 6.109, 23.791], [6.136, 0.852, 17.668], [8.543, 9.607, 23.77], [1.854, 2.605, 25.315], [0.741, 9.349, 21.474], [0.765, 7.227, 20.043], [8.997, 5.466, 18.902], [5.962, 4.357, 24.887], [9.911, 2.607, 25.246], [0.706, 4.355, 24.881], [2.75, 6.02, 21.764], [9.564, 9.474, 15.406], [7.654, 0.388, 18.925], [4.706, 0.864, 23.308], [4.707, 7.858, 23.307], [7.11, 6.108, 25.302], [1.852, 6.108, 25.308], [2.238, 0.846, 20.053], [7.426, 7.857, 23.483], [9.954, 0.861, 23.289], [8.388, 7.571, 16.752], [5.82, 1.997, 20.303], [9.954, 7.861, 23.291], [6.16, 5.624, 17.658], [6.991, 10.055, 16.515], [5.963, 7.855, 24.886], [9.602, 8.024, 21.014], [7.11, 2.608, 25.304], [0.706, 7.858, 24.878], [3.789, 7.651, 19.998], [3.295, 9.61, 23.79], [4.666, 9.61, 25.262], [2.303, 2.337, 16.669], [1.851, 9.608, 25.311], [7.737, 6.833, 18.372], [4.432, 0.26, 18.779], [7.592, 0.846, 20.81], [1.338, 6.936, 15.653], [9.912, 6.108, 25.245], [4.666, 6.109, 25.267], [8.505, 9.642, 21.686], [5.427, 8.057, 21.144], [10.338, 3.981, 17.077], [0.264, 2.278, 16.464], [3.785, 2.642, 21.714], [2.442, 4.146, 21.001], [8.543, 2.608, 23.771], [0.663, 0.918, 21.352], [2.178, 0.86, 23.496], [9.954, 4.356, 23.293], [4.209, 4.298, 19.88], [2.181, 7.861, 23.497], [4.704, 4.362, 23.308], [3.503, 9.47, 21.704], [9.91, 9.613, 25.244], [7.425, 0.857, 23.492], [6.185, 7.468, 11.898], [4.646, 6.04, 18.916], [5.992, 2.061, 12.506], [4.195, 5.306, 10.991], [6.601, 9.59, 11.391], [10.06, 2.002, 12.087], [1.073, 2.838, 21.709], [3.992, 3.82, 12.763], [2.484, 0.384, 17.774], [4.915, 8.017, 15.138], [0.892, 8.791, 14.827], [8.94, 9.719, 17.429], [4.736, 0.334, 11.247], [8.901, 8.359, 19.205], [5.99, 10.276, 13.523], [4.502, 1.084, 16.245], [3.205, 6.075, 17.642], [3.229, 1.899, 14.246], [6.54, 4.192, 16.076], [7.657, 2.849, 21.652], [9.565, 4.108, 20.642], [4.139, 9.843, 14.568], [4.42, 3.807, 15.767], [2.367, 9.763, 16.008], [3.494, 6.281, 15.209], [1.208, 4.501, 19.608], [10.062, 2.225, 14.659], [2.878, 6.358, 12.814], [7.39, 8.462, 14.672], [0.683, 5.981, 17.762], [6.15, 7.658, 19.348], [0.211, 0.664, 17.629]]}, "run_times": ["melt and quench of 2 cells with the learned potential PET-MAD, 64 runs (174 atoms): 2,757 to 5,370 s each on 4 vCPUs (AMD EPYC, Intel Xeon).", "r²SCAN relaxation, 128 runs (174 atoms): 119 to 1,285 s each on 16 vCPUs (AMD EPYC, Intel Xeon).", "HSE06 single point, 3 runs (174 atoms): 583 to 1,109 s each on 16 vCPUs (AMD EPYC, Intel Xeon)."]}